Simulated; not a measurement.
{"formula": "LiGaTe2", "space_group": "I-42d", "property": "formation and cohesive energy", "units": {"formation energy": "eV per atom", "cohesive energy": "eV per atom"}, "notes": ["These energies are for 0 K, without zero-point motion, and without spin–orbit coupling unless their method names it.", "The starting structure is a calculated one from the Materials Project, with 8 atoms in the primitive cell.", "A method without structure_from relaxed the crystal itself. Its time sums all of its runs on this crystal, with any search of magnetic orders. A method with structure_from starts from that ground state, whose runs its time leaves out, and so does one with relaxed_again_from, which then relaxes the crystal by its own method. Runs on elements and free atoms, which many crystals share, are mostly left out too. Machines differ, so like runs' times can differ severalfold. K-points are counted before symmetry."], "calculated": {"the local density approximation": [{"method": "LDA", "program": "our DFT code", "notes": ["Its PAW files were made for PBE, and in tests two programs' LDA formation energies typically differed by 0.01 eV per atom, and by 0.02 in oxides."], "values": {"formation energy": -0.587}, "vCPU_hours": 0.039, "longest_run": "Our DFT code, LDA single point with band energies (8 atoms, 75 k-points, bands at 49 k-points): 9 s on 4 vCPUs (AMD EPYC)"}], "GGAs": [{"method": "AM05", "program": "VASP 6.6.1", "values": {"formation energy": -0.59}}, {"method": "BLYP", "program": "our DFT code", "values": {"formation energy": -0.728}, "vCPU_hours": 0.041, "longest_run": "Our DFT code, BLYP relaxation (8 atoms, 36 k-points, 6 steps): 11 s on 4 vCPUs (AMD EPYC)"}, {"method": "PBE", "program": "VASP 6.6.1", "values": {"formation energy": -0.629}}, {"method": "PBE", "program": "our DFT code", "values": {"formation energy": -0.631}, "vCPU_hours": 0.039, "longest_run": "Our DFT code, PBE relaxation (8 atoms, 36 k-points, 6 steps): 10 s on 4 vCPUs (AMD EPYC)"}, {"method": "PBEsol", "program": "our DFT code", "values": {"formation energy": -0.579}, "vCPU_hours": 0.039, "longest_run": "Our DFT code, PBEsol single point with band energies (8 atoms, 36 k-points, bands at 49 k-points): 8 s on 4 vCPUs (AMD EPYC)"}, {"method": "PBEsol", "program": "VASP 6.6.1", "values": {"formation energy": -0.575}}, {"method": "revPBE", "program": "our DFT code", "values": {"formation energy": -0.652}, "vCPU_hours": 0.041, "longest_run": "Our DFT code, revPBE relaxation (8 atoms, 36 k-points, 6 steps): 8 s on 4 vCPUs (AMD EPYC)"}, {"method": "RPBE", "program": "our DFT code", "values": {"formation energy": -0.648}, "vCPU_hours": 0.04, "longest_run": "Our DFT code, RPBE single point with band energies (8 atoms, 32 k-points, bands at 39 k-points): 9 s on 4 vCPUs (AMD EPYC)"}], "GGAs with dispersion forces": [{"method": "BEEF-vdW", "program": "VASP 6.6.1", "values": {"formation energy": -0.644}}, {"method": "optB86b-vdW", "program": "VASP 6.6.1", "values": {"formation energy": -0.598}}, {"method": "optB88-vdW", "program": "VASP 6.6.1", "values": {"formation energy": -0.638}}, {"method": "PBE+D3", "program": "our DFT code", "values": {"formation energy": -0.585}, "vCPU_hours": 0.048, "longest_run": "Our DFT code, PBE+D3 relaxation (8 atoms, 36 k-points, 6 steps): 10 s on 4 vCPUs (AMD EPYC)"}, {"method": "rev-vdW-DF2", "program": "VASP 6.6.1", "values": {"formation energy": -0.602}}, {"method": "revPBE+D3", "program": "our DFT code", "values": {"formation energy": -0.562}, "vCPU_hours": 0.044, "longest_run": "Our DFT code, revPBE+D3 single point with band energies (8 atoms, 36 k-points, bands at 23 k-points): 9 s on 4 vCPUs (AMD EPYC)"}, {"method": "rVV10", "program": "VASP 6.6.1", "values": {"formation energy": -0.602}}, {"method": "vdW-DF-cx", "program": "VASP 6.6.1", "values": {"formation energy": -0.57}}, {"method": "vdW-DF2", "program": "VASP 6.6.1", "values": {"formation energy": -0.687}}, {"method": "vdW-DF3-opt2", "program": "VASP 6.6.1", "values": {"formation energy": -0.595}}], "meta-GGAs": [{"method": "LAK", "program": "VASP 6.6.1", "values": {"formation energy": -0.736}}, {"method": "MS2", "program": "VASP 6.6.1", "values": {"formation energy": -0.649}}, {"method": "r²SCAN", "program": "our DFT code", "values": {"formation energy": -0.745, "cohesive energy": 2.98}, "vCPU_hours": 0.073, "longest_run": "Our DFT code, r²SCAN single point with band energies (8 atoms, 36 k-points, bands at 49 k-points): 16 s on 4 vCPUs (Intel Xeon 6975P-C)"}, {"method": "r²SCAN", "program": "VASP 6.6.1", "values": {"formation energy": -0.744, "cohesive energy": 2.98}}, {"method": "r²SCAN", "program": "ABINIT 10.8.3", "values": {"formation energy": -0.746}}, {"method": "r²SCAN+D3", "program": "our DFT code", "values": {"formation energy": -0.731}, "vCPU_hours": 0.053, "longest_run": "Our DFT code, r²SCAN+D3 relaxation (8 atoms, 36 k-points, 6 steps): 12 s on 4 vCPUs (AMD EPYC)"}, {"method": "r²SCAN+D4", "program": "our DFT code", "values": {"formation energy": -0.726}, "vCPU_hours": 0.051, "longest_run": "Our DFT code, r²SCAN+D4 relaxation (8 atoms, 36 k-points, 6 steps): 11 s on 4 vCPUs (AMD EPYC)"}, {"method": "r²SCAN+rVV10", "program": "our DFT code", "values": {"formation energy": -0.716, "cohesive energy": 3.13}, "vCPU_hours": 0.12, "longest_run": "Our DFT code, r²SCAN+rVV10 single point (8 atoms, 200 k-points): 19 s on 4 vCPUs (Intel Xeon 6975P-C)"}, {"method": "SCAN", "program": "VASP 6.6.1", "values": {"formation energy": -0.674}}, {"method": "r²SCAN+rVV10, corrected for spin–orbit coupling", "program": "our DFT code", "structure_from": "r²SCAN+rVV10", "spin_orbit_shift_from": {"formation energy": "r²SCAN+rVV10+SOC in our DFT code"}, "values": {"formation energy": -0.709}, "vCPU_hours": 0.049, "longest_run": "Our DFT code, r²SCAN+rVV10+SOC single point with band energies (8 atoms, 3×3×3 k-mesh, bands at 8 k-points): 23 s on 4 vCPUs (Intel Xeon Platinum 8259CL)"}, {"method": "r²SCAN, corrected for spin–orbit coupling", "program": "our DFT code", "structure_from": "r²SCAN", "spin_orbit_shift_from": {"formation energy": "r²SCAN+SOC in our DFT code"}, "values": {"formation energy": -0.738}, "vCPU_hours": 0.061, "longest_run": "Our DFT code, r²SCAN+SOC single point with band energies (8 atoms, 3×3×3 k-mesh, bands at 9 k-points): 23 s on 4 vCPUs (Intel Xeon 6975P-C)"}], "hybrid functionals": [{"method": "B3LYP", "program": "our DFT code", "values": {"formation energy": -0.825}, "vCPU_hours": 0.36, "longest_run": "Our DFT code, B3LYP single point with band energies (8 atoms, 75 k-points, bands at 3 k-points): 38 s on 16 vCPUs (AMD EPYC)"}, {"method": "HSE06", "program": "our DFT code", "values": {"formation energy": -0.755}, "vCPU_hours": 0.33, "longest_run": "Our DFT code, HSE06 single point with band energies (8 atoms, 75 k-points, bands at 3 k-points): 31 s on 16 vCPUs (AMD EPYC)"}, {"method": "HSE06", "program": "VASP 6.6.1", "values": {"formation energy": -0.753}}, {"method": "HSE06+D3", "program": "our DFT code", "values": {"formation energy": -0.71}, "vCPU_hours": 0.31, "longest_run": "Our DFT code, HSE06 single point with band energies (8 atoms, 75 k-points, bands at 5 k-points): 30 s on 16 vCPUs (AMD EPYC)"}, {"method": "HSEsol", "program": "our DFT code", "values": {"formation energy": -0.728}, "vCPU_hours": 0.71, "longest_run": "Our DFT code, HSEsol relaxation (8 atoms, 3×3×3 k-mesh, 5 steps): 94 s on 16 vCPUs (AMD EPYC)"}, {"method": "PBE0", "program": "our DFT code", "values": {"formation energy": -0.769}, "vCPU_hours": 0.44, "longest_run": "Our DFT code, PBE0 relaxation (8 atoms, 3×3×3 k-mesh, 4 steps): 40 s on 16 vCPUs (Intel Xeon)"}, {"method": "r²SCAN0", "program": "our DFT code", "values": {"formation energy": -0.834}, "vCPU_hours": 0.45, "longest_run": "Our DFT code, r²SCAN0 single point with band energies (8 atoms, 75 k-points, bands at 3 k-points): 44 s on 16 vCPUs (Intel Xeon)"}, {"method": "r²SCANh", "program": "our DFT code", "values": {"formation energy": -0.783}, "vCPU_hours": 0.34, "longest_run": "Our DFT code, r²SCANh single point with band energies (8 atoms, 75 k-points, bands at 3 k-points): 38 s on 16 vCPUs (AMD EPYC)"}, {"method": "HSE06, corrected for spin–orbit coupling", "program": "our DFT code", "structure_from": "HSE06", "spin_orbit_shift_from": {"formation energy": "r²SCAN+SOC in our DFT code"}, "values": {"formation energy": -0.748}, "vCPU_hours": 0.44, "longest_run": "Our DFT code, HSE06+SOC single point with band energies (8 atoms, 16 k-points, bands at 2 k-points): 85 s on 16 vCPUs (AMD EPYC)"}]}, "without_a_value": [{"methods": ["revTPSS in VASP"], "why": "Our set-up doesn't run it."}, {"methods": ["r²SCAN-L in VASP"], "why": "Our set-up doesn't run it."}, {"methods": ["OFR2 in VASP"], "why": "Our set-up doesn't run it."}]}